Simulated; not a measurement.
{"formula": "LiMnSb", "space_group": "P4/nmm", "property": "magnetic ground state among collinear orders", "method": {"name": "r²SCAN", "program": "dft", "known_error": "On insulators without a U in our tests, it told rightly whether a magnet has a net moment or is an antiferromagnet in 124 of 135, missed measured ordered moments by 0.4 μB on average, and gave an order to 9 of 22 that really have none. Its competing phases and elements may have used one too. Put on one zero, their energies agreed within 0.13 meV per atom in nine of ten, but about one magnetic run in fifty ended in another state."}, "notes": ["The moments are spins alone, and a site's is that within a sphere whose radius is about 0.4 of its atom's shortest bond.", "The values with spin–orbit coupling rest on a further run, with no atom moved and the spins started along c. All the others leave it out."], "caution": "Some of these results are doubtful; see the notes after them.", "structure": {"origin_choice": 2, "cell": {"a": 4.522, "c": 6.615}, "sites": [["Li", "2a", 0.75, 0.25, 0], ["Mn", "2b", 0.75, 0.25, 0.5], ["Sb", "2c", 0.25, 0.25, 0.2597]], "relaxed_in": "r²SCAN", "starting_structure": "a calculated one from the Materials Project"}, "values": {"magnetic_order": "antiferromagnetic", "kind_of_order_is_decided_in_this_method": true, "net_moment_μB_per_formula_unit": 0.0, "site_moments_μB": {"Mn": [4.24, -4.24]}, "with_spin_orbit": {"sizes_of_spin_moments_μB": {"Mn": 4.23}}, "without_it_on_the_same_k_points": {"sizes_of_spin_moments_μB": {"Mn": 4.24}}, "list_of_orders": [{"order": "the ground state's order (spins opposed in all of the Mn–Mn pairs at 3.26 Å, none at 4.61 Å and all at 6.61 Å)", "energy_meV_per_magnetic_atom": -268}, {"order": "spins opposed in all of the Mn–Mn pairs at 3.26 Å, none at 4.61 Å and none at 6.61 Å", "energy_meV_per_magnetic_atom": -268}, {"order": "spins opposed in half of the Mn–Mn pairs at 3.26 Å, all at 4.61 Å and all at 6.61 Å", "energy_meV_per_magnetic_atom": -209}, {"order": "spins opposed in half of the Mn–Mn pairs at 3.26 Å, all at 4.61 Å and none at 6.61 Å", "energy_meV_per_magnetic_atom": -207}, {"order": "parallel spins", "energy_meV_per_magnetic_atom": 0}]}, "ground_state": {"method": "r²SCAN", "program": "dft", "energy_above_hull_meV_per_atom": 20}, "notes_on_the_results": {"notes": ["By their coarse meshes of k-points, the list's energies can be several meV off.", "The crystal lies 20 meV per atom above another structure of this formula, one from our own calculations in space group P4/nmm too but with its atoms arranged differently.", "Spins are opposed in all of the Mn–Mn pairs at 3.20 Å and in none at 4.52 Å.", "This is the lowest state found from eight collinear starts. The list's distances and energies, per Mn, are from rougher runs with fewer k-points, on the structure relaxed from parallel spins. With the two compared states relaxed and with the full k-points, this state lies 294 meV per Mn below parallel spins. The list leaves out further states, from −177 up. In the list, the state at 0 is a metal.", "Without a U, the gap in r²SCAN of a compound with moments on an open d shell can be several times too narrow."]}}